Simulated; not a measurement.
{"formula": "Bi4Se3S3", "space_group": "Pmc2_1", "property": "effective masses", "method": {"name": "r²SCAN+rVV10 without spin–orbit coupling or phonons, as the bare bands' conductivity masses, averaged over each edge's carriers at 300 K", "program": "The DFT code and BoltzTraP2 26.3.1", "known_error": "Without spin–orbit coupling, masses in compounds of Tl, Pb, Bi, Po or At can be far off, and in our tests on two lead chalcogenides were about four times the measured ones or more."}, "notes": ["The layers lie in the ab plane.", "A carrier's mass is the harmonic mean over directions.", "The distance to the next band is the least at one k-point, among the states within 0.1 eV of the edge.", "Spin–orbit coupling on its heavy atoms can change the masses markedly.", "Coordinates of k are in the reciprocal axes of the conventional cell.", "The remaining notes are on the crystal's structure and ground state.", "Without spin–orbit coupling, the gap in r²SCAN+rVV10 of a compound of Pb, Bi or Po can be far wider than the real one, as it is in PbTe and Bi₂Te₃.", "With spin–orbit coupling a gap in r²SCAN+rVV10 is usually too narrow, so it needn't be nearer the real one than the gap without."], "structure": {"cell": {"a": 4.062, "b": 11.312, "c": 11.572}, "sites": [["Bi", "2a", 0, 0.0877, 0], ["Bi", "2a", 0, 0.2911, 0.3265], ["Bi", "2b", 0.5, 0.2114, 0.6505], ["Bi", "2b", 0.5, 0.4215, 0.9702], ["Se", "2a", 0, 0.0469, 0.7099], ["Se", "2a", 0, 0.3846, 0.5433], ["Se", "2b", 0.5, 0.1177, 0.4337], ["S", "2a", 0, 0.3075, 0.8651], ["S", "2b", 0.5, 0.1991, 0.1063], ["S", "2b", 0.5, 0.4456, 0.2738]], "relaxed_in": "r²SCAN+rVV10", "starting_structure": "a calculated one from the Materials Project"}, "values": {"electron_mass_mₑ": 0.56, "electron_masses_by_direction_mₑ": {"along c": 0.42, "along a": 0.45, "along b": 1.3}, "electron_mass_within_layers_mₑ": 0.67, "electron_density_of_states_mass_mₑ": 1.1, "effective_density_of_conduction_states_at_300_K_per_cm3": 3e+19, "conduction_bottom_at": "near k = (0, 0.22, 0)", "distance_to_the_next_conduction_band_eV": 0.08, "hole_mass_mₑ": 1.0, "hole_masses_by_direction_mₑ": {"along b": 0.77, "along a": 0.95, "along c": 2.0}, "hole_mass_within_layers_mₑ": 0.85, "hole_density_of_states_mass_mₑ": 1.5, "effective_density_of_valence_states_at_300_K_per_cm3": 4.8e+19, "valence_top_at": "near k = (0, 0.22, 0)", "distance_to_the_next_valence_band_eV": 0.07}, "ground_state": {"method": "r²SCAN+rVV10", "program": "dft", "energy_above_hull_meV_per_atom": 11, "magnetic_order": "none"}, "run_times": {"this_property": ["r²SCAN+rVV10 single point with band energies, 6 runs (20 atoms, 20 k-points): from 24 s (bands at 28 k-points) to 1.7 min (bands at 320 k-points) on 16 vCPUs (AMD EPYC), summing to 7.4 min.", "r²SCAN+rVV10 single point with band energies (20 atoms, 20 k-points, bands at 2 k-points): 26 s on 4 vCPUs (AMD EPYC).", "BoltzTraP2, band interpolation and Boltzmann transport (20 atoms, 10 bands, 659 irreducible k-points): 10 s on 4 vCPUs (AMD EPYC).", "Together these used 2.0 vCPU-hours."]}}